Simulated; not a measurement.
{"formula": "AgNiO2", "space_group": "P6_3/mmc", "property": "magnetic ground state among collinear orders", "method": {"name": "r²SCAN+U (U = 2.4 eV on Ni)", "program": "dft", "known_error": "On oxides and halides with a U in our tests, it told rightly whether a magnet has a net moment or is an antiferromagnet in 158 of 184, missed measured ordered moments by 0.3 μB on average, and gave an order to 10 of 11 that really have none. Its competing phases and elements may have used one too. Put on one zero, their energies agreed within 0.13 meV per atom in nine of ten, but about one magnetic run in fifty ended in another state."}, "notes": ["The moments are spins alone, and a site's is that within a sphere whose radius is about 0.4 of its atom's shortest bond.", "The polarisation is averaged over about 0.1 eV."], "caution": "Some of these results are doubtful; see the notes after them.", "values": {"magnetic_order": "ferromagnetic", "kind_of_order_is_decided_in_this_method": true, "net_moment_μB_per_formula_unit": 1.0, "magnetisation_T": 0.25, "site_moments_μB": {"Ag": -0.08, "Ni": 1.26, "O": -0.11}, "spin_polarisation_at_fermi_level_percent": 100, "whole_band_gap_of_the_insulating_spin_eV": 2.39, "list_of_orders": [{"order": "parallel spins", "energy_meV_per_magnetic_atom": 0}, {"order": "spins opposed in none of the Ni–Ni pairs at 2.95 Å, none at 5.10 Å and half at 6.10 Å", "energy_meV_per_magnetic_atom": 9.0}, {"order": "spins opposed in none of the Ni–Ni pairs at 2.95 Å, none at 5.10 Å and all at 6.10 Å", "energy_meV_per_magnetic_atom": 18.1}, {"order": "spins opposed in 2/3 of the Ni–Ni pairs at 2.95 Å, 2/3 at 5.10 Å and none at 6.10 Å", "energy_meV_per_magnetic_atom": 40}]}, "measured": ["Measured on AgNiO2 (2H delafossite, charge-ordered tripled cell, P6322): ordered moment 1.552 μB (for Ni, 4 K, neutron powder diffraction).", "Measured on AgNiO2 (2H hexagonal, charge-ordered sqrt3 x sqrt3 cell, P6322): ordered moment 1.522 μB (for Ni, 4 K, neutron powder diffraction)."], "structure": {"cell": {"a": 2.947, "c": 12.202}, "sites": [["Ag", "2c", "1/3", "2/3", 0.25], ["Ni", "2a", 0, 0, 0], ["O", "4f", "1/3", "2/3", 0.0815]], "relaxed_in": "r²SCAN+U (U = 2.4 eV on Ni)", "starting_structure": "a calculated one from the Materials Project"}, "ground_state": {"method": "r²SCAN+U", "program": "dft", "energy_above_hull_meV_per_atom": 0}, "notes_on_the_results": {"notes": ["By their coarse meshes of k-points, the list's energies can be several meV off.", "This is the lowest state found from nine collinear starts. The list's distances and energies, per Ni, are from rougher runs with fewer k-points, on the structure relaxed from parallel spins. With the two compared states relaxed and with the full k-points, the best other state of short period lies 23 meV per Ni higher. An order that turns over less often, as with two layers up and two down, lies closer to parallel spins, at +10.8 meV per Ni with the full k-points, but isn't counted as the best other state. The list leaves out further states, from +45 up.", "The electrons with a U may settle in several states, and this is the lowest that a search found in this cell.", "It is a half-metal, with its gap in the minority spin.", "The crystal comes out as a metal with its U, which suits insulators: a U favours moments, and an order of charges or orbitals that would open a gap can be missed."]}}